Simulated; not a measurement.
{"formula": "ZnGa2S4", "space_group": "I-4", "property": "point defect", "of": {"defect": "Zn vacancy"}, "method": {"name": "r²SCAN supercell at one k-point, searched from several starting structures in PBEsol, corrected for its size, and set against HSE06's band edges", "program": "VASP 6.6.1, with our DFT code for the band edges and the permittivity, and pydefect 0.10.1 for the correction", "known_error": "This sort of defect wasn't checked systematically, but donors' levels deeper than 0.1 eV were 0.4 eV from measured ones on average, and anion vacancies' 0.6 eV, and localised holes were up to 0.8 eV too deep; formation energies were 0.5 eV off for Schottky and Frenkel pairs, nearly all in halides, and a like calculation of neutral oxygen vacancies was 0.8 eV off."}, "notes": ["Charges from +4 to −2 were calculated, in a supercell of 56 atoms whose images lie 10.6 Å apart. There, at one mean-value k-point, away from Γ, VASP relaxed 28 defect structures with PBEsol, and then, with r²SCAN, the best at each charge that the defect held. A relaxation stops, often at its first step in the second functional, once it is predicted to gain under 4 meV more in the first or 8 meV in the second, and that gain is counted. One that runs out of steps may have up to 50 meV left. The size correction (after Kumagai and Oba) uses a static permittivity of 8.4 to 8.9 by axis.", "At a charge of 0 or above, the vacancy's holes can bond the anions around it in many ways. So further starting structures brought those anions together, or moved one towards the empty site. The most promising new structures, if any, were also relaxed in r²SCAN, and count where it finds them clearly lower. A still lower one isn't ruled out.", "The remaining notes are on the crystal's structure and ground state.", "The gap in r²SCAN is typically 20 to 30% too narrow, by our tests."], "caution": "Some of these results are doubtful; see the notes after them.", "values": {"host_band_gap_eV": 3.54, "stable_charges": [4, 3, 2, 1, 0, -1, -2], "further_charges_may_be_stable": true, "transition_levels": [{"charges": "+4/+3", "above_valence_band_eV": null, "below_conduction_band_eV": null}, {"charges": "+3/+2", "above_valence_band_eV": null, "below_conduction_band_eV": null}, {"charges": "+2/+1", "above_valence_band_eV": null, "below_conduction_band_eV": null}, {"charges": "+1/0", "above_valence_band_eV": null, "below_conduction_band_eV": null}, {"charges": "0/-1", "above_valence_band_eV": null, "below_conduction_band_eV": null}, {"charges": "-1/-2", "above_valence_band_eV": 1.43, "below_conduction_band_eV": 2.12, "kind": "hole localised at the defect"}], "formation_energy_with_fermi_level_at_valence_band_top_eV": {"+4": 0.68, "+3": null, "+2": 1.1, "+1": null, "0": null, "-1": 3.06, "-2": 4.49}, "formation_energy_with_fermi_level_in_mid_gap_eV": 0.95, "growth_for_these_energies": {"favours_the_defect": "most", "chemical_potentials_from_elements_at_0_K_eV": {"Zn": -2.17}, "in_equilibrium_with": ["elemental S", "solid Ga₂S₃ from the Materials Project"]}, "opposite_growth": {"chemical_potentials_from_elements_at_0_K_eV": {"Zn": -0.8}, "in_equilibrium_with": ["solid ZnS from the Materials Project", "solid GaS from the Materials Project"], "adds_to_formation_energy_eV": 1.38}, "unpaired_electrons": {"+4": 0, "+3": 1, "+2": 0, "+1": 1, "0": 2, "-1": 1, "-2": 0}, "capture_of_a_carrier": {"charge_before": -1, "captures": "electron", "zero_phonon_line_eV": 2.12, "relaxation_energy_eV": 0.31, "mean_phonon_energy_meV": 35, "huang_rhys_factor": 8.9, "classical_barrier_to_nonradiative_capture_eV": 2.59, "emission_peak_if_radiative_eV": 1.8, "emission_width_at_300_K_eV": 0.32}}, "structure": {"cell": {"a": 5.311, "c": 10.399}, "sites": [["Zn", "2a", 0, 0, 0], ["Ga", "2b", 0, 0, 0.5], ["Ga", "2c", 0, 0.5, 0.25], ["S", "8g", 0.241, 0.2503, 0.6301]], "relaxed_in": "r²SCAN", "starting_structure": "a calculated one from the Materials Project"}, "ground_state": {"method": "r²SCAN", "program": "our DFT code", "energy_above_hull_meV_per_atom": 0, "magnetic_order": "none"}, "notes_on_the_results": {"notes": ["Aligned by the mean electrostatic potential, HSE06's valence-band top lies 0.41 eV below r²SCAN's, and its conduction-band bottom 0.20 eV above r²SCAN's, whose gap is 2.93 eV with the supercell's settings. Unless it is said below, a deep level stays put while those edges move, so its depth changes by that edge's shift.", "The level (0/−1) isn't settled, since if the localised hole comes out too deep, it comes out too near the valence band. The crossing (0/−2) doesn't depend on that, and lies 1.11 eV above the valence-band top. At the level (−1/−2) the hole is localised on a single S (one with 2 Ga neighbours). Its energy is taken from the orbital that it empties, in the distorted cell with that orbital filled, since r²SCAN would spread it out, and moves with the valence-band top from r²SCAN to HSE06. It isn't clear whether one of its orbitals shifts with a band edge from r²SCAN to HSE06, which leaves its donor level, its level (+4/+3), its level (+3/+2) and its level (+2/+1) unsettled.", "At a charge of −2, its 4 nearest S (at first 2.34 Å away) move about 0.05 Å inwards. At a charge of 0, with two unpaired electrons and 72% of the atoms' spin on four S, its 4 nearest S (at first 2.34 Å away) move by up to 0.3 Å inwards. At a charge of +1, with one unpaired electron and 71% of the atoms' spin on two S, its 4 nearest S (at first 2.34 Å away) move by up to 0.6 Å inwards, and two S have formed a bond of 2.09 Å. At a charge of +2, one S atom nearby moves 2.8 Å, into the empty site, and then has 2 S at 2.15 Å. At a charge of +3, with one unpaired electron and 77% of the atoms' spin on two S, one S atom nearby moves 2.4 Å, into the empty site, and then has 2 S at 2.04 to 2.11 Å. At a charge of −1 the defect has the localised hole. 55% of its orbital is on one S, with 15% on another S nearby. The first S's 2 bonds to Ga, of 2.21 Å, lengthen by 0.09 Å.", "At a charge of −1 the defect can capture an electron from the conduction-band bottom, which frees 2.12 eV. The atoms then move, by 2.1 amu^½ Å in mass-weighted distance, and give 0.31 eV to phonons, so the emission peaks at 1.80 eV. Of that relaxation, 0.10 eV is the correction for the cell's size, mostly for the ions' polarisation beyond it. The motion and its forces are only those within the cell. By the forces that set off that motion, the phonons' mean energy is 35 meV, and so the Huang–Rhys factor is 8.9. That makes the band 0.25 eV wide at half its height in the cold, and 0.32 eV at 300 K. The two states' parabolas cross 2.6 eV up, which is the classical barrier to capture without light. Any error in HSE06's gap passes into these energies. Stiff modes rule the phonons' mean energy, so the Huang–Rhys factor is a lower bound. In our tests in GaN, this method's emission peaks were 0.15 to 0.9 eV too low.", "With the Fermi level at the valence-band top, Ga on Zn's site and a distant vacancy of Ga together cost 1.3 eV less, so there this vacancy may turn into such a pair.", "These numbers aren't settled, and are only for information. With the Fermi level at the valence-band top, the formation energy came out at 0.86 eV at a charge of +3, 1.64 eV at +1 and 2.28 eV at 0. Counted from the valence-band top, the runs put the level (+4/+3) at 0.18 eV, the level (+3/+2) at 0.25 eV, the level (+2/+1) at 0.53 eV, the level (+1/0) at 0.64 eV and the level (0/−1) at 0.79 eV.", "With the Fermi level less than 1.30 eV below the conduction-band bottom its energy is below zero, so it would form until it had pushed the Fermi level back.", "The size correction reaches 2.4 eV, so the energy at a charge of +4 is less sure. Its structure at a charge of +4 isn't described here, and may differ by bonds that are broken or made. Each charge's spin was chosen at a k-point that splits degenerate levels, and in PBEsol unless another came close there, so a higher one may be the true one. Only the nearest neighbours are listed, so longer bonds may be left out. HSE06 often makes so wide a gap too narrow, by a few tenths of an eV or, in the widest, by over 2 eV, so levels may lie further from one edge or both than is given, and one just inside the true gap may be missed. The edges' error also passes into the formation energies of charged states, and of those with a shallow or localised carrier."]}, "run_times": {"this_property": ["Our DFT code, r²SCAN single point (7 atoms, 75 k-points): 6 s on 4 vCPUs (AMD EPYC).", "Our DFT code, HSE06 single point with band energies (7 atoms, 75 k-points, bands at 3 k-points): 35 s on 16 vCPUs (AMD EPYC).", "Our DFT code, r²SCAN single point with band energies (7 atoms, 128 k-points, bands at 4 k-points): 7 s on 4 vCPUs (AMD EPYC).", "Our DFT code, r²SCAN DFPT Γ-point phonons, permittivity and Born charges with their ground state (7 atoms, 5×5×5 k-mesh, further k-points of its own for the field's response): 15 s on 16 vCPUs (AMD EPYC).", "pydefect, finite-size charge corrections, 35 runs: 2 to 5 s each on 4 vCPUs, summing to 88 s.", "Its runs, timed or not, include those on the perfect crystal, and any on an element, but not those behind its hull of competing phases."]}}